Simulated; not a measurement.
{"material": "amorphous Al₅₃Ti₄₇ oxide", "family": "amorphous high-κ oxides", "design": {"base": "Al", "second": "Ti", "second_percent": 47, "third": null, "third_percent": 0, "fourth": null, "fourth_percent": 0, "nitrogen": 0}, "nominal_atomic_percent": {"Al": 19.38, "O": 63.44, "Ti": 17.18}, "method": "One cell of this glass, which learned potentials quenched from the melt and DFT then relaxed. One cell's values scatter about the glass's. Springs kept the hot anions from pairing. So fast a quench leaves more disorder than a real glass has, and the composition may really crystallise or unmix. VASP then calculated the cells in r²SCAN+rVV10 at one k-point, without spin. A cell counts as relaxed if no force is over 0.15 eV/Å. A learned potential proposes how the ions follow a strain or a field, and directions in which it slides are pinned. That can leave one cell's modulus a fifth too high. The moduli are Voigt's averages, an upper bound. Neighbours are counted within 1.32 times the cation's usual distance to its three nearest anions, and their means are over the cations. The mean bond length averages each kind of bond's median. The formation energy is from the elements' crystals and molecules, whose runs had their own cutoff and k-meshes, with no correction. The electrons' responses are plain r²SCAN's. The spectrum is of independent electrons on a finer mesh, with the empty bands raised by HSE06's shift. Tauc's line is fitted where α is 30,000 to 200,000 per cm, and no gap is given where it ends well below the cells' lowest transitions. The index is at 633 nm, from ε∞ in a finite field, with that spectrum's dispersion.", "check_against_measurements": {"summary": "Against measurements on dense films and bulk glasses of oxides and oxynitrides, this method's mean error, and its root-mean-square error in a change, were: density 1% low and 5% (45 cases); Young's modulus 18% low and 21% (29 cases); index 1% high and 3% (34 cases); dielectric constant κ 3% low and 37% (76 cases); Tauc gap 13% low and 23% (31 cases, and 1 with no value). Over amorphous materials of all sorts, they were 1% high and 2% for 50 bond lengths, and 1% high and 13% for 53 coordination numbers. No formation energy or thermal conductivity was compared.", "properties": {"density": {"bar": "met", "least_change_taken_as_resolved": "12%"}, "Young's modulus": {"bar": "missed, with an error in a change of 21% (23% among films), against a bar of 11% and 64% for predicting no change", "least_change_taken_as_resolved": "26%"}, "refractive index": {"bar": "missed, with an error in a change of 4.1% among films, against a bar of 3.5% and 19% for predicting no change", "least_change_taken_as_resolved": "7%"}, "dielectric constant κ": {"bar": "missed, with an error in a change of 37% (45% among films), against a bar of 15% and 90% for predicting no change", "least_change_taken_as_resolved": "57%"}, "Tauc gap": {"bar": "missed, with an error in a change of 23%, against a bar of 9% and 39% for predicting no change", "least_change_taken_as_resolved": "26%"}, "mean bond length": {"bar": "missed, with an error in a change of 2.7% among films, against a bar of 2% and 22% for predicting no change", "least_change_taken_as_resolved": "4%"}, "mean coordination number": {"bar": "missed, with an error in a change of 13% (15% among films), against a bar of 10% and 69% for predicting no change", "least_change_taken_as_resolved": "17%"}}}, "atoms_in_the_cell": {"Al": 20, "O": 66, "Ti": 18}, "density_g_per_cm3": 3.539, "youngs_modulus_gpa": 125.581, "mean_coordination": 5.132, "mean_bond_length_angstrom": 1.883, "formation_energy_ev_per_atom": -3.248, "static_dielectric_constant": 17.149, "refractive_index": 2.037, "tauc_gap_ev": 4.206, "bulk_modulus_gpa": 114.202, "shear_modulus_gpa": 47.687, "electronic_dielectric_constant": 3.976, "hse06_gap_between_levels_at_gamma_ev": 4.127, "failures": [], "structure_from_the_learned_potential": {"cubic_cell_side_angstrom": 10.487, "positions_angstrom": {"Al": [[7.14, 9.823, 2.168], [7.006, 6.721, 5.869], [1.491, 1.615, 3.11], [5.778, 2.819, 3.341], [0.507, 3.857, 10.194], [0.776, 3.116, 5.447], [1.641, 8.815, 7.936], [9.662, 10.478, 3.65], [8.681, 8.3, 8.31], [4.742, 7.803, 1.812], [3.536, 3.124, 5.333], [5.213, 9.052, 4.593], [7.61, 0.767, 5.252], [8.262, 1.084, 8.583], [2.393, 8.469, 0.562], [0.525, 6.679, 9.123], [10.424, 0.498, 6.098], [3.073, 5.885, 10.312], [4.49, 6.952, 7.285], [8.592, 5.951, 0.032]], "O": [[1.184, 9.627, 6.388], [0.392, 6.996, 5.34], [5.84, 8.841, 2.931], [7.894, 9.829, 8.876], [5.59, 3.699, 8.75], [9.265, 5.786, 8.841], [6.075, 10.277, 5.507], [3.19, 7.009, 1.216], [9.989, 1.073, 10.002], [2.722, 1.393, 1.801], [9.749, 0.715, 7.699], [8.251, 7.718, 6.702], [7.495, 2.21, 9.833], [7.904, 0.276, 3.431], [10.184, 3.267, 8.677], [9.995, 4.289, 5.764], [9.936, 8.716, 3.428], [6.954, 5.13, 10.323], [5.371, 7.481, 5.502], [0.787, 0.439, 4.369], [1.933, 2.655, 9.543], [9.243, 1.883, 5.224], [3.511, 9.345, 4.305], [6.694, 5.107, 4.904], [2.824, 1.725, 4.509], [5.642, 7.748, 0.301], [2.951, 6.332, 4.362], [0.702, 3.117, 3.676], [9.553, 4.451, 0.696], [6.888, 2.421, 4.651], [7.249, 1.274, 7.07], [4.366, 5.259, 6.348], [2.77, 7.497, 6.955], [10.377, 0.934, 2.235], [3.803, 4.439, 0.564], [0.863, 9.003, 1.216], [7.688, 7.468, 9.518], [10.426, 8.208, 8.275], [5.415, 8.238, 8.259], [6.194, 10.337, 0.763], [1.428, 5.354, 9.965], [5.387, 0.315, 8.784], [1.14, 1.827, 6.636], [1.242, 3.47, 1.326], [2.077, 7.786, 9.451], [4.45, 3.84, 3.978], [8.031, 7.046, 4.352], [4.739, 2.094, 0.361], [5.26, 1.198, 2.938], [8.662, 9.362, 1.285], [6.343, 6.045, 7.479], [5.446, 6.334, 2.832], [8.728, 4.34, 3.417], [2.164, 4.156, 5.732], [8.2, 6.547, 1.786], [6.513, 3.821, 2.068], [1.778, 10.378, 8.88], [9.085, 9.934, 5.43], [0.321, 6.105, 2.625], [0.827, 5.677, 7.53], [4.79, 2.61, 6.49], [7.841, 3.987, 6.946], [3.745, 9.383, 1.23], [4.232, 6.134, 8.981], [10.067, 7.089, 0.185], [3.703, 0.108, 6.693]], "Ti": [[10.397, 4.37, 2.41], [8.311, 3.552, 5.113], [9.645, 4.565, 7.603], [2.558, 10.441, 5.319], [6.18, 9.335, 9.536], [5.35, 0.831, 7.053], [5.885, 4.162, 7.113], [0.867, 1.364, 8.559], [6.034, 6.509, 9.44], [4.518, 0.6, 1.468], [2.944, 2.895, 0.566], [1.833, 6.131, 6.015], [10.124, 10.349, 0.805], [7.203, 5.532, 2.945], [9.406, 7.987, 5.129], [6.29, 3.282, 10.469], [9.955, 7.562, 1.921], [4.549, 5.729, 4.439]]}}, "structure_relaxed_by_dft": {"cubic_cell_side_angstrom": 10.486, "positions_angstrom": {"Al": [[7.143, 9.826, 2.167], [7.011, 6.726, 5.862], [1.495, 1.612, 3.111], [5.773, 2.815, 3.344], [0.514, 3.847, 10.196], [0.776, 3.112, 5.448], [1.642, 8.808, 7.933], [9.663, 10.476, 3.646], [8.678, 8.304, 8.313], [4.742, 7.8, 1.804], [3.534, 3.117, 5.336], [5.204, 9.052, 4.587], [7.599, 0.775, 5.244], [8.229, 1.084, 8.563], [2.393, 8.475, 0.556], [0.522, 6.676, 9.131], [10.411, 0.503, 6.109], [3.069, 5.895, 10.299], [4.492, 6.947, 7.274], [8.589, 5.958, 0.041]], "O": [[1.173, 9.628, 6.39], [0.382, 6.983, 5.348], [5.838, 8.844, 2.924], [7.893, 9.829, 8.888], [5.585, 3.705, 8.761], [9.278, 5.779, 8.855], [6.064, 10.279, 5.5], [3.19, 7.012, 1.21], [10.05, 1.102, 10.029], [2.733, 1.405, 1.81], [9.74, 0.728, 7.719], [8.247, 7.714, 6.706], [7.499, 2.207, 9.824], [7.906, 0.28, 3.429], [10.191, 3.277, 8.677], [9.993, 4.288, 5.764], [9.966, 8.717, 3.443], [6.957, 5.134, 10.334], [5.369, 7.476, 5.49], [0.776, 0.451, 4.377], [1.946, 2.65, 9.549], [9.234, 1.888, 5.238], [3.499, 9.333, 4.293], [6.711, 5.123, 4.884], [2.819, 1.721, 4.513], [5.637, 7.747, 0.286], [2.943, 6.336, 4.365], [0.7, 3.114, 3.675], [9.561, 4.446, 0.698], [6.886, 2.431, 4.657], [7.229, 1.275, 7.061], [4.376, 5.251, 6.344], [2.769, 7.5, 6.947], [10.381, 0.93, 2.236], [3.824, 4.452, 0.551], [0.866, 9.006, 1.216], [7.694, 7.455, 9.518], [10.422, 8.206, 8.278], [5.432, 8.231, 8.243], [6.205, 10.342, 0.76], [1.43, 5.345, 9.958], [5.373, 0.305, 8.79], [1.133, 1.828, 6.643], [1.26, 3.481, 1.33], [2.076, 7.771, 9.45], [4.455, 3.838, 3.989], [8.036, 7.065, 4.345], [4.75, 2.102, 0.365], [5.266, 1.195, 2.936], [8.666, 9.349, 1.302], [6.343, 6.041, 7.466], [5.434, 6.334, 2.821], [8.726, 4.338, 3.413], [2.162, 4.156, 5.726], [8.194, 6.554, 1.789], [6.508, 3.829, 2.079], [1.787, 10.363, 8.884], [9.072, 9.939, 5.436], [0.316, 6.096, 2.626], [0.825, 5.677, 7.532], [4.781, 2.608, 6.497], [7.834, 3.994, 6.944], [3.749, 9.391, 1.208], [4.232, 6.14, 8.966], [10.069, 7.09, 0.198], [3.694, 0.092, 6.692]], "Ti": [[10.391, 4.363, 2.411], [8.317, 3.563, 5.104], [9.645, 4.572, 7.606], [2.548, 10.427, 5.315], [6.177, 9.32, 9.546], [5.337, 0.814, 7.056], [5.885, 4.144, 7.11], [0.875, 1.36, 8.57], [6.034, 6.497, 9.424], [4.526, 0.604, 1.46], [2.953, 2.912, 0.574], [1.83, 6.126, 6.016], [10.13, 10.348, 0.804], [7.191, 5.517, 2.931], [9.406, 7.994, 5.133], [6.286, 3.286, 10.464], [9.942, 7.562, 1.933], [4.543, 5.733, 4.428]]}}, "run_times": ["melt and quench on the learned potential PET-MAD-S 1.6 (with VASP's single points, to correct its pressure), 6 runs (96 to 104 atoms): 3,215 to 8,626 s each on 4 vCPUs (AMD EPYC, Intel Xeon).", "r²SCAN+rVV10 relaxation in VASP, 6 runs (96 to 104 atoms): 420 to 1,462 s each on 16 vCPUs (AMD EPYC, Intel Xeon).", "r²SCAN response to a field in VASP, 4 runs (101 to 104 atoms): 1,082 to 2,287 s each on 16 vCPUs (AMD EPYC).", "r²SCAN+rVV10 force constants in VASP, 4 runs (101 to 104 atoms): 556 to 1,170 s each on 16 vCPUs (AMD EPYC).", "r²SCAN+rVV10 elastic constants in VASP, 6 runs (96 to 104 atoms): 766 to 1,223 s each on 16 vCPUs (AMD EPYC, Intel Xeon).", "HSE06 levels in VASP, 4 runs (101 to 104 atoms): 155 to 272 s each on 16 vCPUs (AMD EPYC, Intel Xeon).", "r²SCAN optical spectrum in VASP, 4 runs (101 to 104 atoms): 462 to 863 s each on 16 vCPUs (AMD EPYC, Intel Xeon)."]}